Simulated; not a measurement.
{"formula": "WBr3Cl", "space_group": "P-1", "property": "magnetic ground state among collinear orders", "method": {"name": "r²SCAN+U+rVV10 (U = 3 eV on W)", "program": "dft", "known_error": "On oxides and halides with a U in our tests, it told rightly whether a magnet has a net moment or is an antiferromagnet in 158 of 184, missed measured ordered moments by 0.3 μB on average, and gave an order to 10 of 11 that really have none. Its competing phases and elements may have used any of our builds. Put on one zero, their energies agreed within 0.13 meV per atom in nine of ten, but about one magnetic run in fifty ended in another state."}, "notes": ["The moments are spins alone, and a site's is that within a sphere whose radius is about 0.4 of its atom's shortest bond. That holds only a third to three quarters of a 4d or 5d ion's spin.", "The values with spin–orbit coupling rest on a further run, with no atom moved and the spins started along c. All the others leave it out.", "The magnetic orders were compared without spin–orbit coupling, which is strong on W, and can change which is lowest.", "With a U, an order of the d orbitals can distort a crystal far more than it really does."], "caution": "Some of these results are doubtful; see the notes after them.", "values": {"magnetic_order": "antiferromagnetic", "kind_of_order_is_decided_in_this_method": true, "net_moment_μB_per_formula_unit": 0.0, "site_moments_μB": {"W": [1.37, -1.37]}, "with_spin_orbit": {"sizes_of_spin_moments_μB": {"W": 1.34}}, "without_it_on_the_same_k_points": {"sizes_of_spin_moments_μB": {"W": 1.37}}, "list_of_orders_from_another_structure_or_filling": [{"order": "spins opposed in all of the W–W pairs at 3.62 Å, none at 3.83 Å, half at 6.00 Å and half at 6.32 Å", "energy_meV_per_magnetic_atom": -57}, {"order": "spins opposed in all of the W–W pairs at 3.62 Å, all at 3.83 Å, all at 6.00 Å and all at 6.32 Å", "energy_meV_per_magnetic_atom": -44}, {"order": "the ground state's order (spins opposed in none of the W–W pairs at 3.62 Å, all at 3.83 Å, half at 6.00 Å and half at 6.32 Å)", "energy_meV_per_magnetic_atom": -41}, {"order": "spins opposed in none of the W–W pairs at 3.62 Å, none at 3.83 Å, none at 6.00 Å and all at 6.32 Å", "energy_meV_per_magnetic_atom": -0.8}, {"order": "parallel spins", "energy_meV_per_magnetic_atom": 0}]}, "structure": {"cell": {"a": 7, "b": 7.121, "c": 7.302, "alpha": 103.99, "beta": 106.43, "gamma": 116.48}, "sites": [["W", "2i", 0.2493, 0.249, 0.0001], ["Br", "2i", 0.0347, 0.775, 0.3112], ["Br", "2i", 0.4619, 0.7233, 0.6895], ["Br", "2i", 0.4668, 0.7008, 0.1728], ["Cl", "2i", 0.0275, 0.8171, 0.8437]], "relaxed_in": "r²SCAN+U+rVV10 (U = 3 eV on W)", "starting_structure": "a calculated one, made by putting other elements into a structure from the Materials Project or the Crystallography Open Database and relaxing it with the learned potential PET-OMat"}, "ground_state": {"method": "r²SCAN+U+rVV10", "program": "dft", "energy_above_hull_meV_per_atom": 35}, "notes_on_the_results": {"notes": ["By their coarse meshes of k-points, the list's energies can be several meV off.", "The runs in the list of orders had another structure, spin state or filling of the orbitals than the ground state, so their energies don't measure the coupling of its spins.", "The crystal's relaxation began in space group C2/m with 10 atoms in the primitive cell, and didn't keep that symmetry.", "Spins are parallel out to 3.70 Å, and opposed in all of the W–W pairs at 3.73 Å. The spins form (0 1 −1) layers 2.8 Å apart, two up and two down.", "This is the lowest state found from 23 collinear starts. The list's distances and energies, per W, are from rougher runs with fewer k-points, on one structure close to the final one. With the two compared states relaxed and with the full k-points, this state lies 3.2 meV per W below parallel spins. The order that is lowest in the list ends 0.1 meV per W above this one. The list leaves out further states, from +8.1 up.", "Parallel spins gain 434 meV per W by a distortion that changes the crystal's symmetry, to which an opposed order led, and the comparison allows for that.", "The electrons with a U may settle in several states, and this is the lowest that a search found in this cell. The orbitals with a U have less symmetry than the starting structure, and the atoms were free to follow.", "A U works against bonds between atoms of Mo or W, and favours moments in their place. In our tests the U stretched the Mo–Mo pairs of four halides 0.6 to 0.7 Å beyond their measured lengths, which r²SCAN alone missed by 0.2 to 0.3. It stretched two other crystals' by 0.2, and left several as they were. In this crystal, atoms of Mo or W have moments, and their polyhedra share edges or faces. Not all such neighbours really bond. But if these do, their moments, their couplings and the gap may be false, and a form with shorter bonds may be more stable.", "The gap in r²SCAN+U+rVV10 may be too narrow, but a U on Mo or W can also open a gap in a crystal that is really a metal."]}}